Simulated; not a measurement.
{"formula": "YMg2Rh", "space_group": "Cmcm", "property": "orbital make-up of the electronic states", "method": {"name": "r²SCAN, with Löwdin's projections of the states", "program": "our DFT code", "known_error": "In our tests on 61 crystals, our DFT code and VASP agreed within 0.05 eV on a centre and 1 point on a share nine times in ten, but another choice of orbitals often changes a share by 10 to 60% of itself, and typically moves a centre by 0.1 eV, or by 0.3 for an early metal's d and 0.7 for a metal's p."}, "notes": ["Our DFT code projects the states on free atoms' orbitals, made orthogonal by Löwdin's method, and our own script averages over energy, so counts and shares are approximate.", "A shell's centre is the mean energy of the middle 80% of its filled states, over all its element's atoms, and its marks are the means around their 10% and 90% points. Its count includes its share of the bonds, so a formally empty shell has one too.", "Energies are from the Fermi level, and states are counted down to −12 eV, or −17 for Y 4d. A shell may have gaps between its marks, so its centre is a mean and needn't be a level. Weight in a distant band can pull a mark far out, and the centre too.", "Densities of states are of both spins, and are converged to about 5%, except beside narrow peaks and in dips. Those at the Fermi level are averaged over about 0.1 eV, so beside a steep edge they take in its tail.", "The d shell of Y is wide enough to take in part of the neighbours' states, so its weight in the filled states and at the Fermi level can be too high."], "caution": "Some of these results are doubtful; see the notes after them.", "structure": {"cell": {"a": 4.085, "b": 9.999, "c": 8.377}, "sites": [["Y", "4c", 0, 0.0628, 0.25], ["Mg", "8f", 0, 0.3464, 0.0564], ["Rh", "4c", 0, 0.766, 0.25]], "relaxed_in": "r²SCAN", "starting_structure": "a calculated one from the Alexandria database"}, "values": {"filled_shells": {"Y 4d": {"electrons_per_atom": 2.3, "centre_eV": -1.91, "lower_mark_eV": -3.7, "upper_mark_eV": -0.2}, "Rh 4d": {"electrons_per_atom": 8.8, "centre_eV": -2.27, "lower_mark_eV": -3.1, "upper_mark_eV": -1.3}}, "states_at_the_fermi_level_per_eV_per_atom": 0.57, "mean_states_per_eV_per_atom_in_ranges_from_the_fermi_level": {"−1.5 to 0 eV": 0.54, "−0.3 to 0 eV": 0.6, "0 to 0.3 eV": 0.56, "0 to 1.5 eV": 0.56}, "shares_at_the_fermi_level_percent": {"Y 4d": 42, "Rh 4d": 18, "the rest": 40}, "states_at_the_fermi_level_per_eV_per_atom_of_its_element": {"Y 4d": 0.96, "Rh 4d": 0.42}}, "ground_state": {"method": "r²SCAN", "program": "our DFT code", "energy_above_hull_meV_per_atom": 22, "magnetic_order": "none"}, "notes_on_the_results": {"notes": ["Within 1.5 eV of the Fermi level the density of states, per eV and atom and averaged over about 0.1 eV, is highest (0.79) at −1.40 eV. Within 1.5 eV of the Fermi level it is lowest (0.38) at −1.00 eV.", "The rest of the states lies in shells that aren't named, such as most elements' outer s, or in no orbital, as between the atoms. At the Fermi level it is so large that the named shells are a poor description. Most metals' empty p shells aren't projected on, so their neighbours' counts and shares take in part of that weight."]}, "run_times": {"this_property": ["Our DFT code, r²SCAN single point with density of states (8 atoms, 405 k-points, 2,312-point k-mesh for the density of states): 18 s on 16 vCPUs (AMD EPYC)."]}}